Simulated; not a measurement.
{"material": "Sr₀.₅Pb₀.₅Hf₀.₇₅Sn₀.₂₅O₃/PbZr₀.₂₅Hf₀.₇₅O₃ on SrHf₀.₇₅Ti₀.₂₅O₃(001)", "family": "junctions of perovskite oxides", "design": {"substrate": "SrHf0.75Ti0.25O3", "face": "001", "first": "Sr0.5Pb0.5Hf0.75Sn0.25O3", "second": "PbZr0.25Hf0.75O3"}, "junction": "Sr₀.₅Pb₀.₅Hf₀.₇₅Sn₀.₂₅O₃/PbZr₀.₂₅Hf₀.₇₅O₃ on SrHf₀.₇₅Ti₀.₂₅O₃(001)", "structure": "perovskite", "substrate": "SrHf₀.₇₅Ti₀.₂₅O₃", "face": "(001)", "method": {"program": "dft", "version": "0.2.0 for most permittivities and relaxations of superlattices", "settings": "PAW at 520 eV. Each layer is relaxed in r²SCAN as a strained bulk crystal. Its band edges are those of a dielectric-dependent hybrid, which is PBE0 with its share of exact exchange set once to the inverse of the layer's electronic permittivity in r²SCAN. r²SCAN adds the shifts from a finer k-mesh and from spin–orbit coupling. The potentials at the atoms of an r²SCAN superlattice line up the two layers, whose middles are held while the interfaces relax, and the barriers are the mean of its two interfaces'."}, "check_against_measurements": {"summary": "The barrier for holes was compared with five measured junctions (Schafranek et al., 2011; Treske et al., 2015; Baniecki et al., 2017; Kim et al., 2019; Hoffmann et al., 2026), which are too few for a verdict. Two of the five are photoemission values that their authors think 0.3 and 0.4 eV too small, and two more junctions were left out since laboratories disagree. Its mean error was 0.58 eV in a value, more than the measured values' mean size of 0.34 eV, and 0.43 eV in a change between two junctions, which beats predicting no change (0.73 eV) only through one of the five. Two barriers calculated as 1.1 eV were measured as 0.16 and 0.30 eV, and one calculated as −0.54 eV as 0.15 eV. HSE06, which hadn't been chosen beforehand, did better on the same five, with 0.37 eV in a value and 0.16 eV in a change. The barrier for electrons did worse than predicting no change, with a mean error of 1.2 eV on six junctions, whose values were derived from valence offsets and gaps, or from tunnelling fits that their authors call underestimates (Kim et al., 2017 and 2019; Cho et al., 2021). Alloys and the gaps are unchecked.", "properties": {"barrier for holes": {"bar": "missed, with too few cases, an error in a change of 0.43 eV, against a bar of 0.35 and 0.73 for predicting no change, and an error in a value of 0.58 eV, against a bar of 0.17", "least_change_taken_as_resolved": "0.75 eV"}}, "failed": {"barrier for electrons": "an error in a change of 0.83 eV, against a bar of 0.13 and 0.27 for predicting no change"}}, "warnings": "An alloy is one small ordered cell, the interfaces are undoped, and the atoms don't vibrate. Whether a layer could be grown, or would relax its strain, separate or take another structure, is untested. Each bulk layer keeps a centre of inversion, so a ferroelectric is calculated unpolarised. The superlattice's free planes can polarise. In five junctions with a titanate, barring their moves in the plane changed the r²SCAN line-up by up to 0.05 eV. Relaxed in the DFT code's r²SCAN, eleven alloys' lattice constants lay from 0.1% below to 0.8% above the interpolated ones, so an alloy's strains can be out by that much. Two B cations in equal amounts are in rock-salt order, whose gap may be far from a random alloy's. The layers share an AO plane at one interface and a BO₂ plane at the other, and the barriers are the mean of the two. Those planes leave no charge even where the cations' valences differ, so any electron gas is left out.", "definitions": "The barrier for electrons is the second layer's conduction edge less the first's, and that for holes is the first's valence edge less the second's. Of the four methods, the last is the result, and the only one that the check against measurements speaks of. The substrate only sets the lattice in the plane. Strain is positive under tension, against a lattice that in an alloy is interpolated linearly between calculated ones.", "barriers_from_the_first_layer_into_the_second_eV": {"r²SCAN": {"electrons": -1.407, "holes": 0.148}, "HSE06": {"electrons": -1.443, "holes": 0.115}, "dielectric-dependent hybrid": {"electrons": -1.539, "holes": -0.045}, "that hybrid with spin–orbit coupling": {"electrons": -1.287, "holes": -0.031}}, "calculated_alignment": "between straddling and staggered, as one barrier is under 0.1 eV", "layers": [{"material": "Sr₀.₅Pb₀.₅Hf₀.₇₅Sn₀.₂₅O₃", "is_an_ordered_model_of_an_alloy": true, "strains_along_the_cell_vectors_in_the_plane_percent": [-1.16, -1.16], "principal_strains_in_the_plane_percent": [-1.16, -1.16], "strain_along_the_growth_percent": 0.96, "mean_bonds_A": {"Hf–O": 2.075, "Sn–O": 2.059}, "mean_B_O_B_angles_degrees": {"in the plane": 157.5, "across the plane": 161.1}, "electronic_permittivity_r2scan": 4.79, "share_of_exact_exchange": 0.209, "orbitals_of_the_edges_r2scan": {"valence": {"O 2p": 0.746, "Pb 6s": 0.244}, "conduction": {"O 2s": 0.115, "O 2p": 0.119, "Hf 5s": 0.006, "Hf 6s": 0.014, "Hf 5d": 0.083, "Sn 5p": 0.013, "Sr 5s": 0.062, "Pb 6p": 0.581}}, "gap_eV": {"r²SCAN": 3.835, "HSE06": 4.453, "dielectric-dependent hybrid": 4.852, "that hybrid with spin–orbit coupling": 4.262}, "structure_before_relaxing_A": {"symbols": ["O", "O", "O", "O", "O", "O", "O", "O", "O", "O", "O", "O", "Hf", "Hf", "Hf", "Sn", "Sr", "Pb", "Sr", "Pb"], "cell": [[5.716, 0.0, 0.0], [0.0, 5.716, 0.0], [0.0, 0.0, 8.235381]], "positions": [[1.2861, 1.5719, -0.205895], [4.1441, 1.2861, 0.205895], [1.5719, 4.4299, -0.205895], [4.4299, 4.1441, 0.205895], [0.285786, 0.0, 2.058845], [2.572214, 2.858, 2.058845], [1.2861, 1.5719, 4.323585], [4.1441, 1.2861, 3.911796], [1.5719, 4.4299, 4.323585], [4.4299, 4.1441, 3.911796], [-0.285786, 0.0, 6.176536], [3.143786, 2.858, 6.176536], [0.0, 0.0, 0.0], [2.858, 2.858, 0.0], [0.0, 0.0, 4.11769], [2.858, 2.858, 4.11769], [2.858, 0.0, 2.058845], [0.0, 2.858, 2.058845], [2.858, 0.0, 6.176536], [0.0, 2.858, 6.176536]]}, "structure_after_relaxing_A": {"symbols": ["O", "O", "O", "O", "O", "O", "O", "O", "O", "O", "O", "O", "Hf", "Hf", "Hf", "Sn", "Sr", "Pb", "Sr", "Pb"], "cell": [[5.716, 0.0, 0.0], [0.0, 5.716, 0.0], [-0.001451, 0.005321, 8.256479]], "positions": [[1.199509, 1.663806, 7.969186], [4.019532, 1.163748, 0.201732], [1.695016, 4.557573, 8.054747], [4.515039, 4.057515, 0.287294], [0.330782, 0.080528, 2.065322], [2.512127, 2.882389, 2.068612], [1.272518, 1.601254, 4.432539], [4.067863, 1.228786, 3.917223], [1.646686, 4.492535, 4.339256], [4.44203, 4.120067, 3.82394], [5.383767, -0.075207, 6.191157], [3.202421, 2.838932, 6.187867], [-0.0, 0.0, 0.0], [2.858, 2.858, -0.0], [-0.000726, 0.00266, 4.12824], [2.857274, 2.86066, 4.12824], [2.878235, -0.126047, 2.078011], [-0.005973, 2.768169, 2.071648], [2.836313, 0.131367, 6.178468], [0.004521, 2.953152, 6.184831]]}}, {"material": "PbZr₀.₂₅Hf₀.₇₅O₃", "is_an_ordered_model_of_an_alloy": true, "strains_along_the_cell_vectors_in_the_plane_percent": [-1.82, -1.82], "principal_strains_in_the_plane_percent": [-1.82, -1.82], "strain_along_the_growth_percent": 1.91, "mean_bonds_A": {"Zr–O": 2.093, "Hf–O": 2.079}, "mean_B_O_B_angles_degrees": {"in the plane": 155.9, "across the plane": 165.2}, "electronic_permittivity_r2scan": 5.83, "share_of_exact_exchange": 0.171, "orbitals_of_the_edges_r2scan": {"valence": {"O 2p": 0.759, "Pb 6s": 0.233}, "conduction": {"O 2s": 0.142, "O 2p": 0.035, "Zr 4d": 0.012, "Hf 5s": 0.007, "Hf 5d": 0.034, "Pb 6p": 0.764}}, "gap_eV": {"r²SCAN": 2.576, "HSE06": 3.125, "dielectric-dependent hybrid": 3.269, "that hybrid with spin–orbit coupling": 2.945}, "structure_before_relaxing_A": {"symbols": ["O", "O", "O", "O", "O", "O", "O", "O", "O", "O", "O", "O", "Zr", "Hf", "Hf", "Hf", "Pb", "Pb", "Pb", "Pb"], "cell": [[5.716, 0.0, 0.0], [0.0, 5.716, 0.0], [0.0, 0.0, 8.324269]], "positions": [[1.2861, 1.5719, -0.208121], [4.1441, 1.2861, 0.208121], [1.5719, 4.4299, -0.208121], [4.4299, 4.1441, 0.208121], [0.285781, 0.0, 2.081067], [2.572219, 2.858, 2.081067], [1.5719, 1.2861, 4.370255], [4.4299, 1.5719, 3.954014], [1.2861, 4.1441, 4.370255], [4.1441, 4.4299, 3.954014], [-0.285781, 0.0, 6.243202], [3.143781, 2.858, 6.243202], [0.0, 0.0, 0.0], [2.858, 2.858, 0.0], [0.0, 0.0, 4.162134], [2.858, 2.858, 4.162134], [2.858, 0.0, 2.081067], [0.0, 2.858, 2.081067], [2.858, 0.0, 6.243202], [0.0, 2.858, 6.243202]]}, "structure_after_relaxing_A": {"symbols": ["O", "O", "O", "O", "O", "O", "O", "O", "O", "O", "O", "O", "Zr", "Hf", "Hf", "Hf", "Pb", "Pb", "Pb", "Pb"], "cell": [[5.716, 0.0, 0.0], [0.0, 5.716, 0.0], [-0.03541, -0.042621, 8.390635]], "positions": [[1.091748, 1.698739, 8.386485], [3.993523, 1.145702, 0.207562], [1.687067, 4.527677, 8.183073], [4.588842, 3.97464, 0.00415], [0.185926, -0.206344, 2.1073], [2.657728, 3.035993, 2.09732], [1.695381, 1.124332, 4.196866], [4.53373, 1.673065, 3.984878], [1.146859, 4.000314, 4.405756], [3.985208, 4.549047, 4.193768], [5.494664, 0.163723, 6.283335], [3.022862, 2.637385, 6.293315], [-0.0, -0.0, -0.0], [2.858, 2.858, 0.0], [-0.017705, -0.021311, 4.195317], [2.840295, 2.836689, 4.195317], [2.794939, -0.066176, 2.138378], [0.047332, 2.905094, 2.069114], [2.885651, 0.023554, 6.252257], [-0.082743, 2.768285, 6.321521]]}}], "superlattice": {"thicknesses_A": {"PbZr₀.₂₅Hf₀.₇₅O₃": 23.1, "Sr₀.₅Pb₀.₅Hf₀.₇₅Sn₀.₂₅O₃": 26.8}, "atoms_held": [1, 3, 6, 8, 11, 14, 17, 20, 23, 26, 29, 31, 34, 36, 39, 42, 45, 48, 51, 53, 56, 59, 63, 66, 70, 73, 76, 79, 82, 85, 89, 92, 95, 98, 102, 105, 108, 111, 115, 118], "structure_before_relaxing_A": {"symbols": ["O", "O", "O", "O", "O", "O", "O", "O", "O", "O", "O", "O", "O", "O", "O", "O", "O", "O", "O", "O", "O", "O", "O", "O", "O", "O", "O", "O", "O", "O", "O", "O", "O", "Zr", "Zr", "Zr", "Hf", "Hf", "Hf", "Hf", "Hf", "Hf", "Hf", "Hf", "Pb", "Pb", "Pb", "Pb", "Pb", "Pb", "Pb", "Pb", "Pb", "Pb", "Pb", "O", "O", "O", "O", "O", "O", "O", "O", "O", "O", "O", "O", "O", "O", "O", "O", "O", "O", "O", "O", "O", "O", "O", "O", "O", "O", "O", "O", "O", "O", "O", "O", "O", "O", "O", "O", "O", "O", "O", "Hf", "Hf", "Hf", "Hf", "Hf", "Hf", "Hf", "Hf", "Hf", "Hf", "Sn", "Sn", "Sn", "Sr", "Sr", "Sr", "Pb", "Pb", "Pb", "Sr", "Sr", "Sr", "Sr", "Pb", "Pb", "Pb"], "cell": [[5.716, 0.0, 0.0], [0.0, 5.716, 0.0], [-0.102093, -0.099914, 49.907803]], "positions": [[1.025065, 1.641446, 49.903653], [1.091748, 1.698739, 8.386485], [1.056338, 1.656118, 16.77712], [3.958113, 1.103081, 8.598197], [3.922703, 1.06046, 16.988832], [1.620384, 4.470384, 49.700241], [1.687067, 4.527677, 8.183073], [1.651657, 4.485056, 16.573708], [4.553432, 3.932019, 8.394785], [4.518022, 3.889398, 16.78542], [0.185926, 5.509656, 2.1073], [0.150516, 5.467035, 10.497935], [0.115106, 5.424414, 18.88857], [2.657728, 3.035993, 2.09732], [2.622318, 2.993372, 10.487955], [2.586908, 2.950751, 18.87859], [1.695381, 1.124332, 4.196866], [1.659971, 1.081711, 12.587501], [1.624561, 1.03909, 20.978136], [4.53373, 1.673065, 3.984878], [4.49832, 1.630444, 12.375513], [4.46291, 1.587823, 20.766148], [1.146859, 4.000314, 4.405756], [1.111449, 3.957693, 12.796391], [1.076039, 3.915072, 21.187026], [3.985208, 4.549047, 4.193768], [3.949798, 4.506426, 12.584403], [3.914388, 4.463805, 20.975038], [5.494664, 0.163723, 6.283335], [5.459254, 0.121102, 14.67397], [3.022862, 2.637385, 6.293315], [2.987452, 2.594764, 14.68395], [2.952042, 2.552143, 23.074585], [0.0, 0.0, 0.0], [5.68059, 5.673379, 8.390635], [5.64518, 5.630758, 16.78127], [2.82259, 2.815379, 8.390635], [2.78718, 2.772758, 16.78127], [5.698295, 5.694689, 4.195317], [5.662885, 5.652068, 12.585952], [5.627475, 5.609447, 20.976587], [2.840295, 2.836689, 4.195317], [2.804885, 2.794068, 12.585952], [2.769475, 2.751447, 20.976587], [2.794939, 5.649824, 2.138378], [2.759529, 5.607203, 10.529013], [2.724119, 5.564582, 18.919648], [0.047332, 2.905094, 2.069114], [0.011922, 2.862473, 10.459749], [-0.023488, 2.819852, 18.850384], [2.885651, 0.023554, 6.252257], [2.850241, -0.019067, 14.642892], [5.633257, 2.768285, 6.321521], [5.597847, 2.725664, 14.712156], [5.562437, 2.683043, 23.102791], [1.10322, 1.542608, 24.851073], [1.101769, 1.547929, 33.107552], [1.100318, 1.55325, 41.364031], [3.921792, 1.047871, 25.340098], [3.920341, 1.053192, 33.596577], [3.91889, 1.058513, 41.853056], [4.019532, 1.163748, 0.201732], [1.598727, 4.436375, 24.936634], [1.597276, 4.441696, 33.193113], [1.595825, 4.447017, 41.449592], [4.417299, 3.941638, 25.42566], [4.415848, 3.946959, 33.682139], [4.414397, 3.95228, 41.938618], [4.515039, 4.057515, 0.287294], [0.233042, -0.035349, 27.203688], [0.231591, -0.030028, 35.460167], [0.23014, -0.024707, 43.716646], [2.414387, 2.766512, 27.206978], [2.412936, 2.771833, 35.463457], [2.411485, 2.777154, 43.719936], [1.174778, 1.485377, 29.570905], [1.173327, 1.490698, 37.827384], [1.171876, 1.496019, 46.083863], [3.970123, 1.112909, 29.055589], [3.968672, 1.11823, 37.312068], [3.967221, 1.123551, 45.568547], [1.548946, 4.376658, 29.477622], [1.547495, 4.381979, 37.734101], [1.546044, 4.3873, 45.99058], [4.34429, 4.00419, 28.962306], [4.342839, 4.009511, 37.218785], [4.341388, 4.014832, 45.475264], [5.287478, 5.519595, 23.073044], [5.286027, 5.524916, 31.329523], [5.284576, 5.530237, 39.586002], [5.283125, 5.535558, 47.842481], [3.104681, 2.723055, 31.326233], [3.10323, 2.728376, 39.582712], [3.101779, 2.733697, 47.839191], [5.61826, 5.600123, 25.138366], [5.616809, 5.605444, 33.394845], [5.615358, 5.610765, 41.651324], [2.76026, 2.742123, 25.138366], [2.758809, 2.747444, 33.394845], [2.757358, 2.752765, 41.651324], [2.858, 2.858, -0.0], [5.617534, 5.602783, 29.266606], [5.616083, 5.608104, 37.523085], [5.614632, 5.613425, 45.779564], [2.759534, 2.744783, 29.266606], [2.758083, 2.750104, 37.523085], [2.756632, 2.755425, 45.779564], [2.780495, 5.474076, 27.216377], [2.779044, 5.479397, 35.472856], [2.777593, 5.484718, 43.729335], [5.612287, 2.652292, 27.210014], [5.610836, 2.657613, 35.466493], [5.609385, 2.662934, 43.722972], [2.740024, 0.010169, 23.060355], [2.738573, 0.01549, 31.316834], [2.737122, 0.020811, 39.573313], [2.735671, 0.026132, 47.829792], [5.622781, 2.837275, 31.323197], [5.62133, 2.842596, 39.579676], [-0.096121, 2.847917, 47.836155]]}, "structure_after_relaxing_A": {"symbols": ["O", "O", "O", "O", "O", "O", "O", "O", "O", "O", "O", "O", "O", "O", "O", "O", "O", "O", "O", "O", "O", "O", "O", "O", "O", "O", "O", "O", "O", "O", "O", "O", "O", "Zr", "Zr", "Zr", "Hf", "Hf", "Hf", "Hf", "Hf", "Hf", "Hf", "Hf", "Pb", "Pb", "Pb", "Pb", "Pb", "Pb", "Pb", "Pb", "Pb", "Pb", "Pb", "O", "O", "O", "O", "O", "O", "O", "O", "O", "O", "O", "O", "O", "O", "O", "O", "O", "O", "O", "O", "O", "O", "O", "O", "O", "O", "O", "O", "O", "O", "O", "O", "O", "O", "O", "O", "O", "O", "O", "Hf", "Hf", "Hf", "Hf", "Hf", "Hf", "Hf", "Hf", "Hf", "Hf", "Sn", "Sn", "Sn", "Sr", "Sr", "Sr", "Pb", "Pb", "Pb", "Sr", "Sr", "Sr", "Sr", "Pb", "Pb", "Pb"], "cell": [[5.716, 0.0, 0.0], [0.0, 5.716, 0.0], [-0.102093, -0.099914, 49.907803]], "positions": [[1.074848, 1.592833, 49.737595], [1.091748, 1.698739, 8.386485], [1.0466, 1.666996, 16.765819], [3.958113, 1.103081, 8.598197], [3.920818, 1.063304, 16.985325], [1.624509, 4.477991, 49.699895], [1.687067, 4.527677, 8.183073], [1.646036, 4.484501, 16.568928], [4.553432, 3.932019, 8.394785], [4.513127, 3.895123, 16.804341], [0.236151, 5.567558, 2.117552], [0.150516, 5.467035, 10.497935], [0.137886, 5.441898, 18.889544], [2.61212, 2.939531, 2.10095], [2.622318, 2.993372, 10.487955], [2.557819, 2.939463, 18.874587], [1.710396, 1.108944, 4.247065], [1.659971, 1.081711, 12.587501], [1.62276, 1.050279, 21.067923], [4.538913, 1.673813, 3.997754], [4.49832, 1.630444, 12.375513], [4.476245, 1.607652, 20.803442], [1.142179, 3.990809, 4.392452], [1.111449, 3.957693, 12.796391], [1.095124, 3.939257, 21.202876], [4.000875, 4.532281, 4.154031], [3.949798, 4.506426, 12.584403], [3.8941, 4.492534, 20.915604], [5.490394, 0.145211, 6.285793], [5.459254, 0.121102, 14.67397], [3.030444, 2.647962, 6.296073], [2.987452, 2.594764, 14.68395], [3.01521, 2.689001, 23.055539], [-0.024195, 0.021019, 0.003648], [5.68059, 5.673379, 8.390635], [5.64515, 5.636446, 16.783005], [2.82259, 2.815379, 8.390635], [2.784682, 2.772679, 16.779061], [5.701243, 5.701578, 4.199112], [5.662885, 5.652068, 12.585952], [5.617808, 5.613467, 20.984985], [2.837193, 2.836199, 4.196819], [2.804885, 2.794068, 12.585952], [2.773266, 2.755985, 20.974186], [2.782014, 5.693011, 2.118327], [2.759529, 5.607203, 10.529013], [2.719046, 5.560566, 18.938207], [0.046889, 2.926196, 2.113664], [0.011922, 2.862473, 10.459749], [-0.017321, 2.831955, 18.832706], [2.888, 0.023462, 6.256817], [2.850241, -0.019067, 14.642892], [5.629933, 2.775516, 6.324758], [5.597847, 2.725664, 14.712156], [5.566838, 2.70399, 23.043714], [1.0625, 1.57358, 24.947113], [1.101769, 1.547929, 33.107552], [1.098916, 1.554574, 41.366806], [3.901156, 1.013675, 25.307799], [3.920341, 1.053192, 33.596577], [3.916445, 1.057252, 41.852248], [3.974118, 1.13461, 0.16876], [1.618891, 4.444005, 24.948623], [1.597276, 4.441696, 33.193113], [1.595911, 4.448403, 41.448157], [4.429721, 3.919791, 25.335792], [4.415848, 3.946959, 33.682139], [4.41743, 3.949147, 41.934091], [4.602266, 3.961869, 0.159421], [0.209457, -0.044939, 27.199931], [0.231591, -0.030028, 35.460167], [0.222985, -0.04175, 43.710984], [2.432728, 2.772717, 27.209498], [2.412936, 2.771833, 35.463457], [2.415985, 2.784378, 43.715516], [1.168289, 1.489096, 29.549527], [1.173327, 1.490698, 37.827384], [1.184381, 1.480637, 46.060515], [3.964562, 1.104841, 29.060727], [3.968672, 1.11823, 37.312068], [3.969938, 1.125716, 45.566941], [1.550766, 4.377494, 29.473438], [1.547495, 4.381979, 37.734101], [1.544819, 4.386378, 45.9816], [4.344266, 4.00185, 28.975211], [4.342839, 4.009511, 37.218785], [4.341589, 4.013341, 45.496338], [5.392299, 5.671445, 23.053097], [5.289971, 5.528249, 31.330411], [5.284576, 5.530237, 39.586002], [5.301981, 5.5267, 47.8399], [3.100943, 2.718428, 31.327419], [3.10323, 2.728376, 39.582712], [3.082903, 2.716712, 47.839301], [5.632549, 5.579316, 25.136194], [5.616809, 5.605444, 33.394845], [5.613895, 5.613139, 41.647712], [2.753854, 2.713716, 25.138392], [2.758809, 2.747444, 33.394845], [2.75717, 2.754203, 41.649775], [2.860512, 2.886263, 0.004834], [5.61215, 5.595245, 29.269596], [5.616083, 5.608104, 37.523085], [5.621371, 5.624715, 45.766478], [2.76342, 2.743536, 29.268542], [2.758083, 2.750104, 37.523085], [2.75065, 2.75455, 45.775002], [2.778567, 5.466885, 27.218515], [2.779044, 5.479397, 35.472856], [2.774503, 5.488148, 43.727671], [5.64097, 2.625846, 27.190486], [5.610836, 2.657613, 35.466493], [5.607711, 2.682457, 43.725024], [2.778158, -0.107099, 23.054462], [2.738976, 0.013796, 31.316181], [2.737122, 0.020811, 39.573313], [2.732998, 0.037924, 47.807055], [5.62262, 2.830057, 31.319328], [5.62133, 2.842596, 39.579676], [-0.141371, 2.901122, 47.862966]]}}, "run_times": ["r²SCAN relaxation of a strained layer in the DFT code, 4 runs (20 atoms): 74 to 186 s each on 16 vCPUs (Intel Xeon).", "r²SCAN bands and permittivity of a strained layer in the DFT code, 2 runs (20 atoms): 207 to 307 s each on 16 vCPUs (AMD EPYC, Intel Xeon).", "r²SCAN, HSE06, dielectric-dependent hybrid and spin–orbit levels of a strained layer in the DFT code, 2 runs (20 atoms): 373 to 463 s each on 16 vCPUs (Intel Xeon).", "r²SCAN relaxation of the superlattice (120 atoms): 710 s on 16 vCPUs (Intel Xeon)."]}